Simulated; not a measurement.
{"formula": "La2AuGa", "space_group": "Amm2", "property": "Bader charges", "method": {"name": "r²SCAN, with Bader's analysis of the density", "program": "our DFT code", "known_error": "In our tests on over 100 crystals, our DFT code's and VASP's mean charges of an element differed by 0.01 e in the median, and by about 0.3 e at most, in perchlorates, where our DFT code's match a calculation with all the electrons."}, "notes": ["Sites are numbered by element in the order of the structure's list, and are given only where an element's atoms differ by 0.05 e or more.", "A Bader charge is not an oxidation state: in a salt it's usually smaller, and in an alloy it also counts how the atoms share the space.", "Our own script averages the atoms' charges, and gives any maximum of the density on a bond between two like atoms of a non-metal or metalloid to those atoms.", "Electrons between the atoms, as in an electride, count as an atom's unless the density has a maximum there.", "The values leave out spin–orbit coupling."], "caution": "The crystal's structure or ground state is in some doubt; see the notes after the results.", "structure": {"cell": {"a": 4.606, "b": 4.205, "c": 11.553}, "sites": [["La", "2a", 0, 0, 0], ["La", "2b", 0.5, 0, 0.2765], ["Au", "2a", 0, 0, 0.7164], ["Ga", "2b", 0.5, 0, 0.5619]], "relaxed_in": "r²SCAN", "starting_structure": "a calculated one from the Open Quantum Materials Database"}, "values": {"mean_charges_e": {"La": 1.37, "Au": -1.6, "Ga": -1.15}, "charges_of_unlike_sites_e": {"La1": 1.33, "La2": 1.42}, "mean_basin_volumes_Å3": {"La": 25.3, "Au": 32.6, "Ga": 28.6}}, "ground_state": {"method": "r²SCAN", "program": "our DFT code", "energy_above_hull_meV_per_atom": 52, "magnetic_order": "ferromagnetic", "kind_of_order_is_decided_in_this_method": false}, "notes_on_the_results": {"notes": ["The remaining notes are on the crystal's structure and ground state.", "The magnetic order is undecided, since a rougher run with opposed spins, which are slight within the atomic spheres, ended near or below parallel spins and wasn't followed up. DFT often gives a metal weak moments that the real one lacks, so this one's may not be real."]}, "run_times": {"this_property": ["Our DFT code, r²SCAN single point with Bader charges (4 atoms, 1,920 k-points, spin-polarised): 1.7 min on 16 vCPUs (AMD EPYC)."]}}